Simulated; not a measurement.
{"formula": "Cs3AgF7", "space_group": "P4/mbm", "property": "electric field gradients and quadrupole couplings", "method": {"name": "r²SCAN", "program": "dft", "known_error": "In our tests on 74 crystals, none a known magnet or with a U, 83 quadrupole couplings lay typically 10% from the measured ones, but small ones can be far off, and in four salts with nearly degenerate d orbitals Fe's Mössbauer splittings were mostly 1.6 to 3 times too large."}, "notes": ["The gradients are for atoms at rest. Vzz is the tensor's principal value of largest size. A coupling is the size of eQVzz/h, for the isotope's tabulated quadrupole moment Q (Stone, IAEA, INDC(NDS)-0833, 2021). A site's number counts its element's sites in the structure's order.", "The gradients are those of the magnetic state, whose order, uneven filling of the orbitals or slight distortion can give a site a gradient or an asymmetry that the structure's symmetry forbids. Where it makes a site's atoms differ, the largest is given. An NQR line leaves out the hyperfine field of that order, which would split it.", "The remaining notes are on the crystal's structure and ground state.", "Without a U, r²SCAN can turn an insulating oxide or halide with moments into a metal.", "r²SCAN can give a metal moments that are too large, or that the real one lacks, and can choose the wrong order."], "caution": "Some of these results are doubtful; see the notes after them.", "values": {"sites": {"Cs1": {"Vzz_1e21_V_per_m2": -1.45, "asymmetry": 0.0, "Vzz_axis": "along c (towards a neighbouring F)", "isotope": "133Cs", "quadrupole_coupling_size_MHz": 0.12, "highest_NQR_line_MHz": 0.026}, "Cs2": {"Vzz_1e21_V_per_m2": -3.36, "asymmetry": 0.18, "Vzz_axis": "at right angles to c", "isotope": "133Cs", "quadrupole_coupling_size_MHz": 0.279, "highest_NQR_line_MHz": 0.059}, "Ag": {"Vzz_1e21_V_per_m2": 18.2, "asymmetry": 0.05}, "F1": {"Vzz_1e21_V_per_m2": -0.11, "asymmetry": 0.0}, "F2": {"Vzz_1e21_V_per_m2": 25.2, "asymmetry": 0.01}, "F3": {"Vzz_1e21_V_per_m2": 18.5, "asymmetry": 0.03}}}, "structure": {"cell": {"a": 8.369, "c": 6.459}, "sites": [["Cs", "2a", 0, 0, 0], ["Cs", "4h", 0.1852, 0.6852, 0.5], ["Ag", "2d", 0, 0.5, 0], ["F", "2b", 0, 0, 0.5], ["F", "4g", 0.1607, 0.6607, 0], ["F", "8k", 0.3805, 0.8805, 0.2239]], "relaxed_in": "r²SCAN", "starting_structure": "a guess, made by putting other elements into another crystal's structure, and relaxing or resizing it with learned potentials"}, "ground_state": {"method": "r²SCAN", "program": "dft", "energy_above_hull_meV_per_atom": 0, "magnetic_order": "ferromagnetic", "kind_of_order_is_decided_in_this_method": false}, "notes_on_the_results": {"notes": ["At Ag, F1, F2 and F3, a coarser mesh of k-points may change the gradient by up to a quarter, or by 0.04 × 10²¹ V/m² where it is small.", "The remaining notes are on the crystal's structure and ground state.", "The magnetic order is undecided, since the lowest states are too close to rank with confidence."]}, "run_times": {"this_property": ["r²SCAN single point with electric field gradients, 2 runs (22 atoms, spin-polarised): 38 s (200 k-points) and 81 s (432 k-points) on 16 vCPUs (Intel Xeon)."]}}